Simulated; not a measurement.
{"material": "amorphous Al₇₇Ti₁₄Hf₉ oxide", "nominal_atomic_percent": {"Al": 29.45, "Hf": 3.44, "O": 61.76, "Ti": 5.35}, "how_its_cells_were_made": "The learned potential PET-MAD-S 1.6 cooled 6 melts of about 102 atoms (starting temperature 3100 to 3700 K) at 69 to 82 K/ps, with its pressure corrected to DFT's, to 45% of their starting temperature, and then to 300 K in a few ps. VASP, in r²SCAN+rVV10 without spin, then relaxed each glass's atoms and volume at 0 K. Springs kept the hot anions from pairing. So fast a quench leaves more disorder than a real glass has, and the composition may really crystallise or unmix.", "cell": "Number 1 of 6. One cell's values scatter about the glass's.", "atoms_in_the_cell": {"Al": 30, "Hf": 4, "O": 63, "Ti": 5}, "structure": {"method": "A learned potential's quench, last relaxed in r²SCAN+rVV10 by our DFT code.", "cubic_cell_side_angstrom": 10.263, "positions_angstrom": {"Al": [[0.26, 4.29, 6.11], [6.61, 2.64, 4.51], [5.51, 5.75, 7.14], [5.73, 6.29, 1.41], [4.43, 4.97, 4.17], [2.98, 6.36, 0.14], [6.62, 8.5, 7.02], [4.44, 9.18, 4.83], [6.4, 1.3, 7.66], [6.93, 5.76, 4.31], [3.09, 3.69, 7.35], [4.03, 1.74, 3.32], [6.98, 8.83, 3.92], [9.36, 1.63, 0.57], [2.8, 6.69, 5.42], [7.77, 9.2, 0.61], [6.38, 1.84, 1.38], [1.5, 3.54, 9.86], [1.48, 9.03, 9.61], [1.84, 0.84, 1.87], [8.81, 9.52, 8.32], [9.79, 7.08, 10.17], [9.86, 2.49, 3.47], [1.0, 9.1, 6.43], [1.43, 1.86, 5.34], [1.59, 6.32, 7.99], [9.54, 7.12, 4.52], [4.17, 8.56, 8.31], [3.62, 0.87, 6.44], [8.49, 1.05, 5.4]], "Hf": [[8.49, 6.12, 7.46], [2.01, 7.48, 2.65], [3.68, 1.4, 9.84], [1.94, 4.05, 2.78]], "O": [[1.78, 7.47, 6.59], [10.2, 1.06, 4.57], [5.47, 6.09, 3.17], [6.33, 7.92, 0.98], [1.89, 0.32, 6.17], [10.2, 1.16, 2.07], [8.84, 0.27, 9.9], [2.63, 5.64, 4.01], [0.29, 6.84, 3.17], [6.84, 9.89, 8.08], [0.74, 3.57, 4.51], [8.5, 8.14, 9.64], [5.95, 4.2, 4.79], [9.25, 5.65, 0.64], [5.85, 1.97, 3.05], [4.63, 1.42, 7.9], [3.86, 3.56, 3.24], [8.35, 2.57, 4.36], [4.01, 9.36, 6.77], [0.45, 2.58, 6.74], [2.02, 5.19, 9.38], [0.45, 9.23, 8.17], [2.15, 1.79, 3.43], [2.73, 7.62, 8.95], [7.85, 7.33, 4.03], [5.37, 9.12, 3.14], [4.23, 0.67, 4.75], [1.85, 4.94, 6.82], [9.73, 5.9, 5.75], [5.44, 7.43, 7.88], [5.27, 2.59, 0.16], [4.63, 5.68, 0.1], [8.09, 10.13, 4.17], [6.72, 4.85, 0.92], [8.8, 9.03, 2.05], [7.99, 2.53, 1.24], [0.98, 7.83, 0.53], [10.23, 8.72, 4.99], [6.46, 0.14, 0.95], [10.21, 3.65, 2.14], [7.39, 2.5, 8.51], [6.05, 8.71, 5.42], [4.28, 9.68, 9.68], [9.09, 4.18, 7.32], [2.55, 2.69, 8.72], [4.3, 5.89, 5.82], [3.12, 8.09, 4.36], [6.74, 1.56, 5.93], [10.2, 6.51, 8.51], [10.15, 2.75, 9.65], [2.24, 2.76, 1.02], [3.66, 7.77, 1.28], [6.94, 6.08, 6.1], [3.81, 0.71, 1.74], [3.05, 2.57, 6.0], [1.43, 9.49, 2.65], [2.22, 5.65, 1.58], [4.61, 4.41, 7.97], [1.85, 0.33, 0.07], [8.1, 4.94, 3.29], [8.35, 8.15, 7.08], [8.98, 0.74, 7.11], [6.88, 5.35, 8.52]], "Ti": [[5.82, 4.33, 9.6], [8.52, 4.45, 1.67], [4.92, 9.2, 1.34], [9.9, 9.75, 3.29], [9.22, 2.46, 7.98]]}}, "density": {"method": "The volume that VASP's r²SCAN+rVV10 gave after the learned potential's quench.", "known_error": "It was 4% from the measured density (root mean square) in 45 oxide glasses and dense films.", "g_per_cm3": 4.26}, "thermal_conductivity": {"method": "Calculated by the harmonic theory of Allen and Feldman, in r²SCAN+rVV10 without spin, by our plane-wave PAW DFT code. That relaxed the cell's atoms again at its volume, to 0.003 eV/Å, and found its force constants by perturbation theory, at 500 eV and Γ. They were interpolated to 4×4×4 wavevectors, with the long-ranged forces of the Born charges. A mode's diffusivity sums its couplings to the others by the heat flux, and we gave that sum's delta function a Gaussian's standard deviation of 1.4 meV, which is four spacings of the lower half of the modes. The modes have Bose–Einstein statistics, and the structure is frozen at every temperature. Anharmonicity, the long free paths of sound waves, any electrons' heat and a film's interfaces are left out.", "known_error": "It usually reads low, and it failed its check on films. For about 55 bulk oxide glasses at room temperature, it gave a median 0.8 of the measured value, and 0.65 to 1.1 for eight in ten. About a quarter of those were measured as diffusivities, which we multiplied by our own heat capacities. For 19 oxide and nitride films the median was 0.8 too, but that range was 0.5 to 1.6, and it predicted the changes between one laboratory's films no better than assuming none. In–Zn and In–Ga–Zn oxides read 0.45 to 0.75, and no oxide of Hf or Zr could be checked. Other temperatures are nearly unchecked, and the cold values can be much lower still, as Si₃N₄'s was at 100 K.", "at_300_k_w_per_m_k": 1.33, "along_x_y_and_z_at_300_k_w_per_m_k": [1.31, 1.36, 1.34], "by_temperature_w_per_m_k": {"100 K": 0.483, "150 K": 0.786, "200 K": 1.03, "250 K": 1.2, "300 K": 1.33, "400 K": 1.5, "500 K": 1.6, "600 K": 1.66}}, "dielectric_response": {"method": "Perturbation theory in r²SCAN+rVV10 by our DFT code, on a shifted 2×2×2 mesh, with the ions' part from the harmonic modes at Γ. One soft mode can dominate that part in a cell.", "known_error": "These weren't themselves checked against measurements. In 356 oxide cells both constants were a median 2% above those of a method in VASP, whose static constant erred by about 25% against measured oxides. That one was 1.6 to 1.8 times too high for five of nine films with much La or Zr, and only 0.4 to 0.6 of the four highest measured constants, those of Nb₂O₅, SrTa₂O₆, LaLuO₃ and a bismuth borate.", "electronic_dielectric_constant": 3.45, "static_dielectric_constant": 13.1, "mean_born_charges_e": {"Al": 2.93, "Hf": 4.88, "O": -2.06, "Ti": 4.52}}, "run_times": ["r²SCAN+rVV10 relaxation, perturbation theory with a field and Allen–Feldman sums in our DFT code (102 atoms): 400 s on 16 vCPUs (AMD EPYC)."]}